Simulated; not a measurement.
{"formula": "RbTaO3", "space_group": "C2/m", "property": "point defect", "of": {"defect": "O vacancy", "site": ["O", "4i", 0.1227, 0, 0.448]}, "method": {"name": "HSE06 supercell at one k-point, with the atoms held where r²SCAN left them after a search in PBEsol, and corrected for its size", "program": "VASP 6.6.1, with our DFT code for the band gap and the permittivities, and pydefect 0.10.1 for the correction", "known_error": "Seven anion vacancies' levels were 0.5 eV from measured ones on average."}, "notes": ["In such a compound of Ta, HSE06's gap may be too wide as well as too narrow, and the levels' depths err with it.", "The remaining notes are on the crystal's structure and ground state.", "In a wide-gap oxide of Ti, V, Nb, Ta, Mo or W, the gap in r²SCAN is typically 0 to 15% below the measured edge of absorption, by our tests."], "structure": {"cell": {"a": 9.614, "b": 8.52, "c": 8.169, "beta": 95.06}, "sites": [["Rb", "4g", 0, 0.234, 0], ["Rb", "4i", 0.3382, 0, 0.2608], ["Ta", "4h", 0, 0.1894, 0.5], ["Ta", "4i", 0.2604, 0, 0.6959], ["O", "4i", 0.1227, 0, 0.448], ["O", "4i", 0.3315, 0, 0.909], ["O", "8j", 0.1135, 0.34, 0.3977], ["O", "8j", 0.1197, 0.1672, 0.7111]], "relaxed_in": "r²SCAN", "starting_structure": "a measured one from the Crystallography Open Database"}, "values": {"host_band_gap_eV": 5.13, "stable_charges": [2, 1, 0], "transition_levels": [{"charges": "+2/+1", "above_valence_band_eV": 3.84, "below_conduction_band_eV": 1.3}, {"charges": "+1/0", "above_valence_band_eV": 4.11, "below_conduction_band_eV": 1.02}]}, "ground_state": {"method": "r²SCAN", "program": "our DFT code", "energy_above_hull_meV_per_atom": 0, "magnetic_order": "none"}, "notes_on_the_results": {"notes": ["Charges from +2 to −2 were calculated, in a supercell of 60 atoms whose images lie 9.6 Å apart. There, at one mean-value k-point, away from Γ, VASP relaxed twelve defect structures with PBEsol, and then, with r²SCAN, the best at each charge that the defect held. A relaxation stops, often at its first step in the second functional, once it is predicted to gain under 4 meV more in the first or 8 meV in the second, and that gain is counted. One that runs out of steps may have up to 50 meV left. The size correction (after Kumagai and Oba) uses a static permittivity of 8 to 22 by axis. Of three sites it is on the one that is lowest at a charge of +2, by 0.18 and 0.38 eV in PBEsol. Its other charges were started only there, and on another site its levels may differ. Of the four sites that O has, only three were calculated.", "VASP then ran HSE06 on three of the defect's structures and on the perfect cell, with the atoms held. Those are the states that were stable in r²SCAN or might become so, and the hybrid hasn't tested any other charge. The valence-band top is the perfect cell's highest level, moved by r²SCAN's step from its k-point to the true top, and the gap of 5.1 eV is HSE06's by our DFT code. These values leave out spin–orbit coupling, which narrows the ground state's gap by 0.03 eV.", "As the Fermi level rises through the gap, the defect's charge goes from +2 to +1, then 0. (+2/+1) lies 3.84 eV above the valence-band top and 1.30 eV below the conduction-band bottom. (+1/0) lies 4.11 eV above the valence-band top and 1.02 eV below the conduction-band bottom. No negative state was found to be stable in the gap.", "Counting from the valence-band top, the study from r²SCAN's energies, in the same gap, has (+2/+1) at 3.73 eV; (+1/0) at 4.07 eV.", "At a charge of +2, its 3 nearest Ta (at first 2.06 to 2.32 Å away) move about 0.2 Å outwards. At a charge of +1, with one unpaired electron and 53% of the atoms' spin on two Ta and one Rb, its 3 nearest Ta (at first 2.06 to 2.32 Å away) move about 0.1 Å outwards. At a charge of 0, its 3 nearest Ta (at first 2.06 to 2.32 Å away) move by under 0.05 Å on average."]}, "run_times": {"this_property": ["Our DFT code, r²SCAN single point (20 atoms, 32 k-points): 14 s on 4 vCPUs (Intel Xeon 6975P-C).", "Our DFT code, HSE06 single point with band energies (20 atoms, 18 k-points, bands at 4 k-points): 80 s on 16 vCPUs (AMD EPYC).", "Our DFT code, r²SCAN single point with band energies (20 atoms, 75 k-points, bands at 4 k-points): 17 s on 4 vCPUs (Intel Xeon Platinum 8488C).", "Our DFT code, r²SCAN DFPT Γ-point phonons, permittivity and Born charges with their ground state (20 atoms, 32 k-points, further k-points of its own for the field's response): 31 s on 16 vCPUs (AMD EPYC).", "pydefect, finite-size charge corrections, 14 runs: 2 to 4 s each on 4 vCPUs (AMD EPYC), summing to 43 s.", "Its runs, timed or not, include those on the perfect crystal, and the semilocal search for the defect's structures."]}}